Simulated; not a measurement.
{"formula": "NaCe5S8", "space_group": "I-4", "property": "effective masses", "method": {"name": "r²SCAN without spin–orbit coupling or phonons, as the bare bands' conductivity masses, averaged over each edge's carriers at 300 K", "program": "The DFT code and BoltzTraP2 26.3.1"}, "notes": ["A carrier's mass is the harmonic mean over directions.", "The distance to the next band is the least at one k-point, among the states within 0.1 eV of the edge.", "The masses are averaged over magnetic domains.", "A density-of-states mass is that of one band with both spins which would hold as many carriers.", "The moments are held in their order, which a real crystal may have lost at 300 K. Another order, even of nearly the same energy, can halve or double a heavy mass.", "Values are capped at 50 mₑ. A heavier mass is only rough, and the interpolation's noise can make it far too light.", "Coordinates of k are in the reciprocal axes of the conventional cell.", "The remaining notes are on the crystal's structure and ground state.", "r²SCAN leaves the 4f electron of trivalent Ce at the Fermi level, which can make an insulator a metal. A partly filled 4f shell has several states in r²SCAN, and a calculation can end in one that is up to 0.1 eV per atom above the lowest.", "Beside the open 4f shell of trivalent Ce, Eu or Yb, the gap in r²SCAN usually opens at the 4f levels, and was 4 to 8 times too narrow in our tests on five oxides.", "r²SCAN can choose the wrong magnetic order, or give one to a crystal that really has none."], "caution": "Some of these results are doubtful; see the notes after them.", "structure": {"cell": {"a": 8.656, "c": 8.649}, "sites": [["Na", "2a", 0, 0, 0], ["Ce", "2c", 0, 0.5, 0.25], ["Ce", "8g", 0.1299, 0.2521, 0.6297], ["S", "8g", 0.0721, 0.3252, 0.9502], ["S", "8g", 0.0745, 0.1819, 0.3125]], "relaxed_in": "r²SCAN", "starting_structure": "a calculated one from the Materials Project"}, "values": {"electron_mass_mₑ": 19, "electron_masses_by_direction_mₑ": {"in the ab plane": 19, "along c": 21}, "electron_density_of_states_mass_mₑ": 10, "effective_density_of_conduction_states_at_300_K_per_cm3": 8.1e+20, "conduction_bottom_at": "zone-boundary point k = (0.5, 0, 0.5)", "distance_to_the_next_conduction_band_of_its_spin_eV": 0.01, "distance_to_the_conduction_bottom_of_the_other_spin_eV": 0.14, "hole_mass_mₑ": "over 50", "hole_masses_by_direction_mₑ": {"in the ab plane": "over 50", "along c": "over 50"}, "hole_density_of_states_mass_mₑ": 21, "effective_density_of_valence_states_at_300_K_per_cm3": 2.4e+21, "valence_top_at": "Γ", "distance_to_the_next_valence_band_of_its_spin_eV": 0.0, "distance_to_the_valence_top_of_the_other_spin_eV": 0.04}, "ground_state": {"method": "r²SCAN", "program": "dft", "energy_above_hull_meV_per_atom": 0, "magnetic_order": "ferrimagnetic", "kind_of_order_is_decided_in_this_method": false}, "notes_on_the_results": {"notes": ["Holes, whose edge lies at Γ: 150 mₑ in the ab plane and 170 along c, with a harmonic mean of 160. Their density-of-states mass, that of one band with both spins which would hold as many carriers as all their valleys do, is 20.9 mₑ. At the edge's own wavevector, the next band of its spin lies 0.04 eV lower. Among the states within 0.1 eV of the edge, that vertical distance falls to zero. The other spin's edge lies about 0.04 eV lower.", "HSE06 puts the conduction bottom at Γ, so the electrons' masses may differ from these.", "The gap of these bands, 0.78 eV, is well under HSE06's, 2.82, so their edges may be other states than the real ones, or have other shapes.", "The conduction band may be cerium's 4f, which r²SCAN misplaces.", "The remaining notes are on the crystal's structure and ground state.", "The magnetic order is undecided, since the lowest states are too close to rank with confidence.", "The gap depends on the order: in r²SCAN and on the same k-points, another state, with a net moment of 1.0 μB per formula unit, has a gap that is 0.06 eV wider.", "The magnetic order is in doubt, since the runs that ranked the orders may have filled the orbitals differently."], "on_the_method": {"known_error": "We have no test on magnets or on bands as narrow as its electrons' and holes', whose masses depend strongly on the functional, and whose real carriers often hop as small polarons."}}, "run_times": {"this_property": ["r²SCAN single point with band energies, 4 runs (14 atoms, 192 k-points, spin-polarised): from 3.0 min (bands at 98 k-points) to 4.0 min (bands at 320 k-points) on 16 vCPUs (Intel Xeon), summing to 13 min.", "BoltzTraP2, band interpolation and Boltzmann transport (14 atoms, 23 bands, 361 irreducible k-points): 9 s on 4 vCPUs (AMD EPYC).", "Together these used 3.6 vCPU-hours."]}}